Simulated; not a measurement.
{"formula": "Cs2KIn3F12", "space_group": "R-3m", "property": "relaxed structure and formation energy", "method": {"name": "r²SCAN", "program": "dft", "known_error": "On oxides and halides in our tests, it missed measured formation enthalpies by 0.07 eV per atom and volumes by 1% on average. Its competing phases and elements may have used any of our builds. Put on one zero, their energies agreed within 0.13 meV per atom in nine of ten, but about one magnetic run in fifty ended in another state."}, "notes": ["A learned potential took the relaxation's first steps, and DFT finished it. No distortion of lower symmetry was looked for, except any that an order of spins or orbitals brings, so the crystal may be unstable against one.", "The hull is built from a list of measured and predicted phases of these elements, in the same method. Most of those were relaxed by a learned potential and then loosely by DFT, which in a few left the potential's cell as it was.", "A label such as F1 counts that element's sites, in the structure's order.", "The formation energy is relative to bcc Cs, bcc K, tetragonal In and F₂ molecules.", "Our list of phases has no other structure of this formula, so none was compared.", "The gap of a halide in r²SCAN is typically 25 to 35% too narrow, by our tests."], "structure": {"cell": {"a": 8.006, "c": 18.739}, "sites": [["Cs", "6c", 0, 0, 0.3819], ["K", "3a", 0, 0, 0], ["In", "9d", 0.5, 0, 0.5], ["F", "18h", 0.1283, 0.8717, 0.155], ["F", "18h", 0.1534, 0.8466, 0.7263]], "relaxed_in": "r²SCAN", "before_relaxation": {"source": "a calculated one from the Alexandria database", "space_group": "R-3m", "cell": {"a": 8.15, "c": 19.092}, "sites": [["Cs", "6c", 0, 0, 0.3788], ["K", "3a", 0, 0, 0], ["In", "9d", 0.5, 0, 0.5], ["F", "18h", 0.1285, 0.8715, 0.1564], ["F", "18h", 0.155, 0.845, 0.7266]]}}, "values": {"formation_energy_eV_per_atom": -2.927, "energy_above_hull_meV_per_atom": 18, "cohesive_energy_eV_per_atom": 4.04, "band_gap_eV": 5.48, "gap_is_direct": true, "least_direct_gap_eV": 5.48, "density_g_per_cm3": 4.2, "volume_Å3_per_atom": 19.26, "magnetic_order": "none", "dimensions_of_bonding": 3, "is_polar": false, "nearest_neighbours_Å": {"In–F": 2.01, "K–F": 2.73, "Cs–F": 2.94}, "neighbours": {"Cs": "9 F (3 at 2.94, 3 at 3.47 and 3 at 3.74 Å) [6 more F at 4.01 Å]", "K": "12 F (6 at 2.73 and 6 at 3.41 Å)", "In": "6 F (2 at 2.01 and 4 at 2.11 Å) [InF₆ octahedron, angles 86 to 94°]", "F1": "2 In at 2.11 Å (143° apart), 1 K at 3.41 Å and 2 Cs at 3.47 and 3.74 Å", "F2": "1 In at 2.01 Å, 1 K at 2.73 Å and 1 Cs at 2.94 Å"}, "shortest_distances_of_other_pairs_Å": {"K–In": 3.89}, "lowest_mixture_of_other_formulas": [{"formula": "Cs2In3F11", "space_group": "Cmcm", "share_of_atoms": 0.593, "formation_energy_eV_per_atom": -2.922, "structure_is_by_analogy": true}, {"formula": "KInF4", "space_group": "P3_121", "share_of_atoms": 0.222, "formation_energy_eV_per_atom": -2.94, "structure_is_by_analogy": true}, {"formula": "Cs2KInF6", "space_group": "Fm-3m", "share_of_atoms": 0.185, "formation_energy_eV_per_atom": -3.024, "structure_is_from": "the Materials Project"}], "energy_above_that_mixture_meV_per_atom": 18}, "notes_on_the_results": {"notes": ["Through its 6 F, In shares corners with 4 In (In–F–In 143°). That count leaves out Cs and K.", "The relaxed crystal is itself among the listed phases, one from Alexandria.", "No moments survive from a start with parallel spins.", "The band gap is direct, at Γ. The valence bands are as high at the zone-boundary point k = (0.5, 0, 0.5), to within 0.01 eV. Here k is in the reciprocal axes of the conventional cell."]}, "run_times": {"relaxation_and_ground_state": ["The learned potential PET-MAD, first guess at the structure, which DFT may not use (18 atoms): 13 s on 4 vCPUs (AMD EPYC).", "r²SCAN single point, 2 runs (18 atoms): 18 s (3×3×3 k-mesh, spin-polarised) and 18 s (5×5×5 k-mesh) on 4 vCPUs (Intel Xeon).", "r²SCAN relaxation (18 atoms, 3×3×3 k-mesh, 5 steps): 22 s on 4 vCPUs (Intel Xeon).", "r²SCAN single point with band energies (18 atoms, 3×3×3 k-mesh, bands at 42 k-points): 12 s on 16 vCPUs (Intel Xeon).", "r²SCAN single point with band energies (18 atoms, 3×3×3 k-mesh, bands at 8 k-points): 12 s on 4 vCPUs (Intel Xeon).", "Together these used 8.7 vCPU-minutes."]}}